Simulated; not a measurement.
{"formula": "Mn3Sn(PO4)6", "space_group": "P1", "property": "band gap", "method": {"name": "HSE06, without phonons or spin–orbit coupling, but for the values that name the coupling", "program": "dft", "known_error": "In our tests on 44 magnetic insulators of 3d metals, HSE06 missed the measured gap, mostly an edge of absorption, by 0.7 eV on average, and was usually too wide."}, "notes": ["Whether the gap is direct is judged in the zone of the magnetic cell, which is twice as large as the crystal's primitive cell and folds its bands.", "HSE06 can hold up moments and open a false gap in a compound that is really a metal, as many with one d electron or a mixed valence are.", "That is with the moments along c, and is only an estimate, since a magnet's band edges may be other states in the two methods.", "The remaining notes are on the crystal's structure and ground state.", "r²SCAN+U can choose the wrong magnetic order, or give one to a crystal that really has none."], "caution": "Some of these results are doubtful; see the notes after them.", "values": {"band_gap_eV": 0.77, "gap_type": "indirect, but nearly direct", "least_direct_gap_eV": 0.79, "band_gap_with_spin_orbit_eV": 0.77, "sizes_of_the_largest_moments_within_atomic_spheres_μB": {"Mn": 2.58, "O": 0.2}}, "structure": {"cell": {"a": 8.186, "b": 8.209, "c": 8.637, "alpha": 61.69, "beta": 89.78, "gamma": 60.17}, "sites": [["Mn", "1a", 0, 0, 0], ["Mn", "1a", 0.2104, 0.5771, 0.6297], ["Mn", "1a", 0.7126, 0.5916, 0.1074], ["Sn", "1a", 0.4989, 0.0181, 0.4696], ["P", "1a", 0.0954, 0.0884, 0.2974], ["P", "1a", 0.3174, 0.086, 0.8084], ["P", "1a", 0.3973, 0.5181, 0.3007], ["P", "1a", 0.6013, 0.5031, 0.8111], ["P", "1a", 0.8303, 0.7826, 0.3029], ["P", "1a", 0.8965, 0.7923, 0.8056], ["O", "1a", 0.1029, 0.6683, 0.7877], ["O", "1a", 0.1143, 0.0637, 0.1301], ["O", "1a", 0.153, 0.8699, 0.4726], ["O", "1a", 0.1675, 0.0215, 0.8473], ["O", "1a", 0.2028, 0.6994, 0.1389], ["O", "1a", 0.2309, 0.159, 0.3113], ["O", "1a", 0.2428, 0.3028, 0.7987], ["O", "1a", 0.3436, 0.1123, 0.6269], ["O", "1a", 0.3598, 0.4884, 0.4823], ["O", "1a", 0.4576, 0.4433, 0.7906], ["O", "1a", 0.4734, 0.3078, 0.3015], ["O", "1a", 0.5145, 0.9014, 0.9676], ["O", "1a", 0.5445, 0.5865, 0.2649], ["O", "1a", 0.5571, 0.7098, 0.635], ["O", "1a", 0.5862, 0.5348, 0.9747], ["O", "1a", 0.621, 0.9047, 0.3116], ["O", "1a", 0.7434, 0.9385, 0.6187], ["O", "1a", 0.8132, 0.312, 0.8502], ["O", "1a", 0.8517, 0.9686, 0.1577], ["O", "1a", 0.8601, 0.6175, 0.2503], ["O", "1a", 0.8662, 0.6127, 0.9488], ["O", "1a", 0.8772, 0.9498, 0.8627], ["O", "1a", 0.881, 0.2727, 0.2607], ["O", "1a", 0.9814, 0.6493, 0.4914]], "relaxed_in": "r²SCAN+U (U = 1.7 eV on Mn)", "starting_structure": "a calculated one from the Alexandria database"}, "ground_state": {"method": "r²SCAN+U", "program": "dft", "energy_above_hull_meV_per_atom": 87, "band_gap_eV": 0.17, "band_gap_with_spin_orbit_eV": 0.16, "magnetic_order": "antiferromagnetic", "kind_of_order_is_decided_in_this_method": false}, "notes_on_the_results": {"notes": ["HSE06's state is the lower of two that were found with the d or f orbitals filled differently, by 7 meV per atom.", "Spin–orbit coupling doesn't change the gap in r²SCAN+U on this structure, and so is taken not to change HSE06's.", "The coupling changes the ground state's gap by at most a third, and on average narrows its direct gaps by under a third of the least one, so the bands are taken not to be inverted by it.", "The remaining notes are on the crystal's structure and ground state.", "The crystal's relaxation began in space group R3 with 34 atoms in the primitive cell, and didn't keep that symmetry.", "The magnetic order is undecided, since the lowest states are too close to rank with confidence.", "Against the structure on which the magnetic orders were first compared, the lowest one's relaxation shifts atoms by up to 0.20 Å.", "The magnetic order is in doubt, since the runs that ranked the orders may have filled the orbitals differently.", "The ground state's band edges weren't searched for again with spin–orbit coupling, so its gap with that may be too wide."]}, "run_times": {"this_property": ["HSE06 single point with band energies, 3 runs (68 atoms, 8 k-points, spin-polarised): from 3.0 min (bands at 6 k-points) to 3.1 min (bands at 7 k-points) on 32 vCPUs (AMD EPYC), summing to 9.3 min.", "PBEsol+U single point, 6 runs (68 atoms, 4 k-points, spin-polarised): 10 to 17 s each on 16 vCPUs (AMD EPYC), summing to 74 s.", "PBEsol+U search for the lowest filling of the orbitals (68 atoms, 4 k-points, spin-polarised, light settings): 68 s on 16 vCPUs (AMD EPYC).", "Together these used 5.6 vCPU-hours."]}}